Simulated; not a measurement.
{"formula": "YBr2F", "space_group": "Immm", "property": "effective masses", "method": {"name": "r²SCAN+rVV10 without spin–orbit coupling or phonons, as the bare bands' conductivity masses, averaged over each edge's carriers at 300 K", "program": "The DFT code and BoltzTraP2 26.3.1", "known_error": "In our tests against HSE06 with spin–orbit coupling, r²SCAN's mean masses were 8% off for the electrons of 12 semiconductors and 13% off for the holes of nine, which were mostly too light."}, "notes": ["The layers lie in the ab plane.", "A carrier's mass is the harmonic mean over directions.", "The distance to the next band is the least at one k-point, among the states within 0.1 eV of the edge.", "Coordinates of k are in the reciprocal axes of the conventional cell.", "The remaining notes are on the crystal's structure and ground state.", "The gap of a halide in r²SCAN+rVV10 is typically 25 to 35% too narrow, by our tests."], "caution": "Some of these results are doubtful; see the notes after them.", "values": {"electron_mass_mₑ": 0.77, "electron_masses_by_direction_mₑ": {"along a": 0.38, "along c": 1.1, "along b": 3.1}, "electron_mass_within_layers_mₑ": 0.68, "electron_density_of_states_mass_mₑ": 1.0, "effective_density_of_conduction_states_at_300_K_per_cm3": 2.7e+19, "conduction_bottom_at": "zone-boundary point k = (0, 0, 1)", "distance_to_the_next_conduction_band_eV": 1.5, "hole_mass_mₑ": 2.3, "hole_masses_by_direction_mₑ": {"along b": 1.4, "along c": 3.1, "along a": 3.7}, "hole_mass_within_layers_mₑ": 2.0, "hole_density_of_states_mass_mₑ": 4.1, "effective_density_of_valence_states_at_300_K_per_cm3": 2.1e+20, "valence_top_at": "near k = (0.37, 0, 1)", "distance_to_the_next_valence_band_eV": 0.01}, "structure": {"cell": {"a": 4.106, "b": 4.307, "c": 12.758}, "sites": [["Y", "2a", 0, 0, 0], ["Br", "4j", 0.5, 0, 0.1501], ["F", "2d", 0.5, 0, 0.5]], "relaxed_in": "r²SCAN+rVV10", "starting_structure": "a calculated one from the Alexandria database"}, "ground_state": {"method": "r²SCAN+rVV10", "program": "dft", "energy_above_hull_meV_per_atom": 51, "magnetic_order": "none"}, "notes_on_the_results": {"notes": ["With spin–orbit coupling the valence top is at Γ, so the holes' masses may differ from these.", "The remaining notes are on the crystal's structure and ground state.", "The crystal lies 51 meV per atom above another structure of this formula, one from our own calculations in space group P6_3/mmc."]}, "run_times": {"this_property": ["r²SCAN+rVV10 single point with band energies, 6 runs (4 atoms, 120 k-points): from 7 s (bands at 1 k-point) to 18 s (bands at 320 k-points) on 4 vCPUs (Intel Xeon), summing to 77 s.", "BoltzTraP2, band interpolation and Boltzmann transport (4 atoms, 4 bands, 592 irreducible k-points): 7 s on 4 vCPUs (AMD EPYC).", "Together these used 5.6 vCPU-minutes."]}}